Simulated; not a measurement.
{"film": "amorphous In–Ga–Zn oxide (In:Ga:Zn = 2:1:1)", "defect": "one added H", "method": "Plane-wave PAW DFT in VASP 6.6.1, with the potentials In_d, Ga_d_GW, Zn, O and H, at 450 eV, in a periodic amorphous cell of about 72 metal atoms, made self-consistent at the one k-point (¼, ¼, ¼). Each run begins with a rough one in PBEsol, which in a charged cell gives a BRMIX warning, as it starts from neutral atoms. Every run is a single point at a structure that r²SCAN relaxed in our DFT code, in a cell that a learned potential had quenched. A defect's structure is a minimum from a search about one site. It needn't be the lowest there, nor its charge the stable one. The cell has one defect for about 100 O, and a uniform background cancels any charge. Its O are matched to the perfect film's by the least movement, which also names any vacant site, and a distance from the defect is from the nearest of that site and its H. r²SCAN and LAK are meta-GGAs, and HSE06 is a screened hybrid. A shift is a core electron's binding energy, as XPS sees it, less its element's mean in the perfect cell. An initial-state shift has no hole, and is that of the depth of r²SCAN's 1s level, for the metals too. A shift with the hole comes from the cost in total energy of taking an electron from one atom's O 1s, In 3d, Ga 2p or Zn 2p shell and out of the cell, while the valence electrons relax, without spin, and the atoms and the other core electrons are held. That cost less the 1s level's depth is set against its mean over eight O, or two atoms of that metal, drawn at random from the perfect cell, and the difference is added to the initial-state shift. A defect's cell is aligned with the perfect one on the levels of the half of the atoms that lie furthest from the defect. The atoms described are any hydroxyl's O, the nearest metal to any H on metal and, where electrons are trapped, the nearby metal or pair of metals whose spheres gain most s electrons in r²SCAN. Beside an H, those must also match the metals that hold the electrons in our DFT code. If that leaves no O or no metal, the most changed one is added, which is that within 4 Å whose 1s level the defect moves most, up or down. In, Ga and Zn count as bonded to O within 2.65, 2.35 and 2.5 Å, and to H within 2.45, 2.2 and 2.25, and H to O within 1.3.", "film's_making": "The film is modelled by 8 cubic, periodic and stoichiometric cells of 171 atoms, with no surface and no hydrogen of their own. A learned potential cooled each from a melt, at 10 K/ps from 1,900 to 700 K, at no pressure. r²SCAN relaxed the cells to zero pressure, though a cube keeps a shear stress of about 1 GPa, and aged them: it put a vacancy (neutral, and +2) or a proton at each O, or a hydride beside each metal atom, relaxed, undid that and relaxed again, and kept any form that was over 0.04 eV lower with no O–O or metal–metal bond. A wider search can still find lower ones. A sputtered or ALD film isn't made so, and its structure may differ.", "known_errors": "An initial-state shift can have the wrong sign beside a defect: in our first 450 or so defects, r²SCAN's hole added 0.4 to 1.0 eV at a hydroxyl, and took 0.3 to 1.0 eV from a metal with trapped electrons, 0.2 ± 0.1 from a hydride's metal and 0.1 ± 0.2 from an O beside a vacancy. Beside a charged defect that was alone, with no free carriers, the shifts would be roughly 0.2 eV higher for each positive charge and lower for each negative one, which can be 100% of them, and that isn't added. The few drawn atoms leave the zero of the shifts with a hole unsure by about 0.04 eV, or 8% of a shift of 0.5 eV. In five defects' cells, a cutoff of 600 eV or four k-points moved r²SCAN's shifts by at most 0.01 eV, or 2% of their mean size. Between gases, such shifts were within about 5% of those of PySCF with all electrons, though each metal had only two or three gases. No larger cell was tried, and no second code has repeated a film.", "lab_check": "Against hydroxyls' measured O 1s shifts in eight crystalline hydroxides and oxyhydroxides, r²SCAN's were 14% (0.16 eV) off on average, mostly too small, which passes our bar of 25%. LAK's and HSE06's were 12% off. In amorphous InGaZnO₄, ZnGa₂O₄ and ZnAl₂O₄, seven separations of O 1s from a metal's line, less the same in that metal's own oxide, were 92% (0.23 eV) off in r²SCAN, which misses that bar, though the sources themselves scatter by 0.1 to 0.3 eV. The shifts of metal–metal bonds in GaSe and InSe had the right sign and were 33% too small, but are too few for a test. No shift at a vacancy or a hydride was checked.", "series": "XPS shifts: added H atoms in amorphous In–Ga–Zn oxide (In:Ga:Zn = 2:1:1)", "cell": {"name": "cell 8, site 120", "atoms_with_no_defect": "In36 Ga18 Zn18 O99", "side_Å": 12.94, "film's_density_g/cm³": 6.1}, "charge": "−1", "hydrogen_is": "H on metal", "atoms_within_4_Å_of_the_defect_or_described_below,_by_their_numbers_in_this_cell,_xyz_in_Å": "H 171: 0.00 0.00 0.00; In 16: 1.37 -1.16 0.39; Ga 40: -0.91 1.53 0.65; O 143: -1.68 -0.09 1.64; O 76: -0.17 2.22 -1.09; O 162: 2.37 0.25 -1.05; Ga 45: -0.85 -1.65 -1.97; O 110: -0.22 -2.67 -0.57; O 120: 0.26 1.84 2.15; O 74: -0.67 0.10 -2.83; O 84: 2.49 0.00 1.81; O 90: -2.60 -1.33 -1.05; O 112: -2.74 1.47 -0.35; Ga 53: -2.71 -1.43 0.76; In 11: 1.21 1.20 -2.67; O 144: 0.71 -2.55 1.94; Zn 68: -0.71 -1.50 2.83; Ga 37: 2.08 1.80 2.10; In 7: -2.07 1.62 -2.27; O 129: 2.61 -2.54 -0.70; O 121: 0.76 -2.24 -2.92; O 138: -1.82 3.16 1.24; O 163: 2.43 2.95 0.66; Zn 70: 3.34 1.89 -0.80; O 137: -2.12 -2.85 1.82", "about_this_form": ["This form is a minimum in r²SCAN, but not in HSE06. Relaxing it in HSE06 in our DFT code led to another structure, with a move of 0.7 Å and a formation energy about 0.1 eV lower. All values here, HSE06's included, are at r²SCAN's structure.", "This form came from a search for H on metal, which usually isn't the lowest at this charge: in r²SCAN a hydroxyl beside a metal–metal bond is often lower.", "The film doesn't go back once this defect is undone, so its changes include a lasting rearrangement."], "atoms": [{"line": "O 1s of atom 110", "is": "the most changed O within 4 Å", "neighbours_(and_how_many_O_each_metal_has)": "Ga at 1.84 Å (5 O), In at 2.11 Å (6 O), In at 2.30 Å (6 O), In at 2.39 Å (5 O)", "from_the_defect_Å": 2.74, "in_the_perfect_film": "Ga at 1.82 Å (5 O), In at 2.15 Å (6 O), In at 2.30 Å (6 O), In at 2.53 Å (6 O)", "moved_from_there_Å": 0.17, "initial-state_shift_in_r²SCAN_eV": -0.25, "of_which_the_change_from_the_perfect_film_eV": -0.41, "shift_with_the_hole_eV": {"r²SCAN": -0.26, "LAK": -0.27, "HSE06": -0.27}}, {"line": "In 3d of atom 16", "is": "the nearest metal to an H on metal", "neighbours": "O at 2.15, 2.15, 2.18, 2.25 and 2.39 Å; H at 1.84 Å; nearest metal Zn at 3.22 Å", "from_the_defect_Å": 1.84, "in_the_perfect_film": "O at 2.12, 2.20, 2.21, 2.22, 2.22 and 2.30 Å; nearest metal Ga at 3.30 Å", "moved_from_there_Å": 0.22, "initial-state_shift_in_r²SCAN_eV": 0.2, "of_which_the_change_from_the_perfect_film_eV": -0.07, "shift_with_the_hole_eV": {"r²SCAN": -0.01, "LAK": 0.01, "HSE06": -0.01}}], "other_atoms_within_4_Å": {"columns": "the atom (and its neighbours), its distance from the defect in Å, its initial-state shift in r²SCAN, and the change in that from the perfect film, in eV", "rows": ["Ga 40 (5 O and 1 H, was 5 O) 1.89 0.26 0.17", "O 143 (Ga2Zn2, was InGa2) 2.35 0.29 0.04", "O 76 (In3Ga) 2.48 0.05 -0.23", "O 162 (In3Zn) 2.61 -0.09 -0.24", "Ga 45 (5 O) 2.70 0.10 -0.33", "O 120 (InGa2) 2.84 -0.16 0.09", "O 74 (In3Ga) 2.92 0.87 -0.22", "O 84 (In2Ga) 3.08 -0.02 0.06", "O 90 (Ga2Zn, was Ga2Zn2) 3.10 0.13 -0.19", "O 112 (InGa2Zn) 3.13 0.28 0.14", "Ga 53 (4 O) 3.16 0.09 -0.14", "In 11 (6 O) 3.16 0.23 -0.01", "O 144 (In2Zn2) 3.28 0.12 -0.22", "Zn 68 (4 O) 3.28 0.26 -0.30", "Ga 37 (4 O) 3.46 -0.42 0.05", "In 7 (5 O) 3.47 0.35 -0.05", "O 129 (In3Ga) 3.71 0.10 -0.02", "O 121 (In2Ga) 3.76 -0.73 -0.28", "O 138 (InGa2Zn) 3.85 -0.28 -0.34", "O 163 (In2GaZn) 3.88 0.00 -0.08", "Zn 70 (4 O) 3.92 -0.09 -0.26", "O 137 (In2GaZn) 3.99 0.38 -0.25"]}, "initial-state_shifts_in_r²SCAN_of_the_cell's_99_O": {"mean_change_from_the_perfect_film_of_the_15_within_4_Å_eV": -0.14, "greatest_eV": {"here": 0.87, "at_the_same_sites_in_the_perfect_film": 1.08}, "number_over_+0.8_eV": {"here": 2, "at_the_same_sites_in_the_perfect_film": 3}}, "rough_addition_to_the_shifts_beside_the_defect_if_it_were_alone,_with_no_background_or_free_carriers,_as_a_point_charge_in_the_film's_calculated_static_permittivity_eV": -0.19, "mean_seconds_for_one_hole_on_16_vCPUs,_with_the_last_two_starting_from_r²SCAN's_orbitals": {"the start in PBEsol": 320, "r²SCAN": 596, "LAK": 638, "HSE06": 3288}, "run_times": ["r²SCAN ground state, with core levels and field gradients, in VASP, 2 runs (171 to 172 atoms): 435 to 1,074 s each on 16 vCPUs (AMD EPYC, Intel Xeon).", "single points with a core hole in r²SCAN, then LAK, then HSE06, in VASP, 2 runs (172 atoms): 4,298 to 5,394 s each on 16 vCPUs (AMD EPYC, Intel Xeon).", "LAK ground state, with core levels and field gradients, in VASP (172 atoms): 612 s on 16 vCPUs (AMD EPYC).", "HSE06 ground state, with core levels and field gradients, in VASP (172 atoms): 2,804 s on 16 vCPUs (Intel Xeon)."]}